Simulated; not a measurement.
{"formula": "BaZnAlGe2", "space_group": "I-4m2", "property": "relaxed structure and formation energy", "method": {"name": "r²SCAN", "program": "dft", "known_error": "On alloys and other crystals with few anions or none in our tests, it missed measured formation enthalpies by 0.05 eV per atom and volumes by 1.5% on average. Its competing phases and elements may have used any of our builds. Put on one zero, their energies agreed within 0.13 meV per atom in nine of ten, but about one magnetic run in fifty ended in another state."}, "notes": ["A learned potential took the relaxation's first steps, and DFT finished it. No distortion of lower symmetry was looked for, except any that an order of spins or orbitals brings, so the crystal may be unstable against one.", "The hull is built from a list of measured and predicted phases of these elements, in the same method. Most of those were relaxed by a learned potential and then loosely by DFT, which in a few left the potential's cell as it was.", "The states at the Fermi level are averaged over about 0.1 eV.", "The formation energy is relative to bcc Ba, hcp Zn, fcc Al and diamond Ge.", "Our list of phases has no other structure of this formula, so none was compared."], "structure": {"cell": {"a": 4.231, "c": 12.809}, "sites": [["Ba", "2a", 0, 0, 0], ["Zn", "2c", 0, 0.5, 0.25], ["Al", "2d", 0, 0.5, 0.75], ["Ge", "4e", 0, 0, 0.3671]], "relaxed_in": "r²SCAN", "before_relaxation": {"source": "a calculated one from the Alexandria database", "space_group": "I-4m2", "cell": {"a": 4.411, "c": 11.814}, "sites": [["Ba", "2a", 0, 0, 0], ["Zn", "2c", 0, 0.5, 0.25], ["Al", "2d", 0, 0.5, 0.75], ["Ge", "4e", 0, 0, 0.3737]]}}, "values": {"formation_energy_eV_per_atom": -0.418, "energy_above_hull_meV_per_atom": 53, "cohesive_energy_eV_per_atom": 3.39, "band_gap_eV": 0.0, "states_at_fermi_level_per_eV_per_atom": 0.33, "unenhanced_sommerfeld_coefficient_mJ_per_K2_per_mol_of_atoms": 0.78, "density_g_per_cm3": 5.43, "volume_Å3_per_atom": 22.93, "magnetic_order": "none", "dimensions_of_bonding": 3, "is_polar": false, "nearest_neighbours_Å": {"Al–Ge": 2.59, "Zn–Ge": 2.59, "Ba–Ge": 3.44}, "neighbours": {"Ba": "8 Ge at 3.44 Å, 4 Zn at 3.84 Å and 4 Al at 3.84 Å", "Zn": "4 Ge at 2.59 Å, 4 Al at 2.99 Å and 4 Ba at 3.84 Å", "Al": "4 Ge at 2.59 Å, 4 Zn at 2.99 Å and 4 Ba at 3.84 Å", "Ge": "2 Zn at 2.59 Å, 2 Al at 2.59 Å, 1 Ge at 3.41 Å and 4 Ba at 3.44 Å"}, "lowest_mixture_of_other_formulas": [{"formula": "BaAl2Ge2", "space_group": "Pnma", "share_of_atoms": 0.5, "formation_energy_eV_per_atom": -0.495, "structure_is_from": "the Materials Project"}, {"formula": "BaZn2Ge2", "space_group": "I4/mmm", "share_of_atoms": 0.5, "formation_energy_eV_per_atom": -0.446, "structure_is_from": "the Materials Project"}], "energy_above_that_mixture_meV_per_atom": 53}, "notes_on_the_results": {"notes": ["No moments survive from a start with parallel spins."]}, "run_times": {"relaxation_and_ground_state": ["The learned potential PET-MAD, first guess at the structure, which DFT may not use (5 atoms): 11 s on 4 vCPUs (AMD EPYC).", "r²SCAN single point, 4 runs (5 atoms): from 9 s (288 k-points, light settings) to 18 s (800 k-points) on 4 vCPUs (AMD EPYC), summing to 48 s.", "r²SCAN relaxation, 2 runs (5 atoms, 400 k-points): 11 s (2 steps) and 20 s (7 steps) on 4 vCPUs (AMD EPYC).", "r²SCAN single point with band energies (5 atoms, 400 k-points, bands at 184 k-points): 24 s on 4 vCPUs (AMD EPYC).", "Together these used 7.6 vCPU-minutes."]}}